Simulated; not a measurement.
{"formula": "RbH", "space_group": "Fm-3m", "property": "point defect", "of": {"defect": "Na on Rb's site"}, "method": {"name": "HSE06 supercell at one k-point, with the atoms held where r²SCAN+rVV10 left them after a search in PBEsol, and corrected for its size", "program": "VASP 6.6.1, with our DFT code for the band gap and the permittivities, and pydefect 0.10.1 for the correction"}, "notes": ["Charges from +2 to −2 were calculated, in a supercell of 54 atoms whose images lie 12.6 Å apart. There, at one mean-value k-point, away from Γ, VASP relaxed 17 defect structures with PBEsol, and then, with r²SCAN+rVV10, the best at each charge that the defect held. A relaxation stops, often at its first step in the second functional, once it is predicted to gain under 4 meV more in the first or 8 meV in the second, and that gain is counted. One that runs out of steps may have up to 50 meV left. The size correction (after Kumagai and Oba) uses a static permittivity of 7.2.", "An electron that might trap itself beside it wasn't sought. This Na has no valence electron left to give once the defect's charge is 0, so at +2 the further holes are on the host's atoms. Only the nearest neighbours are listed, so longer bonds may be left out.", "The remaining notes are on the crystal's structure and ground state.", "The gap in r²SCAN+rVV10 is typically 20 to 30% too narrow, by our tests."], "caution": "Some of these results are doubtful; see the notes after them.", "structure": {"cell": {"a": 5.948}, "sites": [["Rb", "4a", 0, 0, 0], ["H", "4b", 0.5, 0.5, 0.5]], "relaxed_in": "r²SCAN+rVV10", "starting_structure": "a measured one, of the deuterated compound, from the Crystallography Open Database"}, "values": {"host_band_gap_eV": 3.9, "stable_charges": [2, 0], "transition_levels": [{"charges": "+2/0", "above_valence_band_eV": 1.49, "below_conduction_band_eV": 2.41}]}, "ground_state": {"method": "r²SCAN+rVV10", "program": "our DFT code", "energy_above_hull_meV_per_atom": 0, "magnetic_order": "none"}, "notes_on_the_results": {"notes": ["VASP then ran HSE06 on four of the defect's structures and on the perfect cell, with the atoms held. Those are the states that were stable in r²SCAN or might become so, and the hybrid hasn't tested any other charge. The valence-band top is the perfect cell's highest level, moved by r²SCAN's step from its k-point to the true top, and the gap of 3.9 eV is HSE06's by our DFT code.", "As the Fermi level rises through the gap, the defect's charge goes from +2 to 0. (+2/0) lies 1.49 eV above the valence-band top and 2.41 eV below the conduction-band bottom. It takes more than one electron at once (negative U), and there the charge +1 lies 0.49 eV higher. No negative state was found to be stable in the gap.", "Counting from the valence-band top, the study from r²SCAN+rVV10's energies, in the same gap, has (+2/0) at 1.34 eV.", "At a charge of 0, it has 6 H at 2.71 to 2.81 Å, where Rb had 6 H at 2.97 Å. At a charge of +2, it has 6 H at 2.29 to 2.58 Å, where Rb had 6 H at 2.97 Å, and lies 0.8 Å off the site, and 2 H atoms have moved 1.8 Å towards the defect's site, and two H have formed a bond of 0.76 Å.", "HSE06 often makes so wide a gap too narrow, by a few tenths of an eV or, in the widest, by over 2 eV, so levels may lie further from one edge or both than is given, and one just inside the true gap may be missed.", "The remaining notes are on the crystal's structure and ground state.", "Learned potentials relaxed some other structures of this formula and put them higher, and DFT didn't calculate them, so one may still be lower."], "on_the_method": {"known_error": "This sort of defect wasn't checked systematically, but donors' levels deeper than 0.1 eV were 0.3 eV from measured ones on average, and anion vacancies' 0.5 eV."}}, "run_times": {"this_property": ["Our DFT code, r²SCAN single point, 2 runs (2 atoms): 3 s (6×6×6 k-mesh) and 4 s (9×9×9 k-mesh) on 4 vCPUs (AMD EPYC).", "Our DFT code, r²SCAN single point with band energies, 2 runs (2 atoms, 6×6×6 k-mesh): 4 s (bands at 47 k-points) and 4 s (bands at 3 k-points) on 4 vCPUs.", "Our DFT code, HSE06 single point with band energies (2 atoms, 5×5×5 k-mesh, bands at 1 k-point): 5 s on 16 vCPUs (AMD EPYC).", "Our DFT code, r²SCAN single point with band energies (2 atoms, 7×7×7 k-mesh, bands at 4 k-points): 4 s on 4 vCPUs (AMD EPYC).", "Our DFT code, r²SCAN DFPT Γ-point phonons, permittivity and Born charges with their ground state (2 atoms, 6×6×6 k-mesh, further k-points of its own for the field's response): 8 s on 4 vCPUs (AMD EPYC).", "pydefect, finite-size charge corrections, 32 runs: 2 to 3 s each on 4 vCPUs, summing to 67 s.", "Its runs, timed or not, include those on the perfect crystal, and the semilocal search for the defect's structures."]}}